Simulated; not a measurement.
{"formula": "CuSbS2", "space_group": "Pnma", "property": "Seebeck coefficient against doping and temperature", "of": {"carriers": "holes"}, "method": {"name": "Boltzmann equation at a constant relaxation time, on r²SCAN's bands with spin–orbit coupling and without rVV10", "program": "The DFT code and BoltzTraP2 26.3.1", "known_error": "In our tests on 18 doped crystals with gaps under 1 eV in r²SCAN, it missed 76 measured coefficients by 24 μV/K in the median, and nine in ten by under 100. Our checks add no k-points between the lines that a note describes, so a value can occasionally be off by several times what they show, above all where many bands cross near an edge, as in a supercell."}, "notes": ["Each mass is that of one parabolic band with as many holes and the same conductivity or Seebeck coefficient. Those are of the holes alone, and count the undoped crystal's own among them.", "The values without an axis are for grains of all orientations side by side.", "While one sign of carrier conducts, the coefficient depends on how the relaxation time changes with energy, and not on its length. The second set of values has scattering in proportion to the density of states, which in doped crystals missed measurements by more, nearly always falling short, and sometimes had the wrong sign.", "Doping only moves the Fermi level in the static crystal's bands, which is crude at 10²¹ per cm³. Phonon drag and polarons are left out, and whether the crystal can be so doped or so heated isn't calculated.", "The remaining notes are on the crystal's structure and ground state.", "r²SCAN+rVV10 puts Cu's and Ag's filled d levels too high, so such a compound's gap is typically 0.6 to 1.1 eV too narrow, and can close."], "caution": "Some of these results are doubtful; see the notes after them.", "structure": {"cell": {"a": 6.045, "b": 3.772, "c": 14.41}, "sites": [["Cu", "4c", 0.2458, 0.25, 0.1736], ["Sb", "4c", 0.2738, 0.25, 0.9364], ["S", "4c", 0.1216, 0.25, 0.3224], ["S", "4c", 0.378, 0.25, 0.5986]], "relaxed_in": "r²SCAN+rVV10", "starting_structure": "a measured one from the Crystallography Open Database"}, "values": {"net_doping_per_cm3": [1e+18, 1e+19, 1e+20, 1e+21], "seebeck_coefficient_microvolt_per_K": {"300 K": [644, 446, 253, 105], "600 K": [742, 548, 352, 169], "900 K": [-126, 536, 400, 209]}, "seebeck_coefficient_with_scattering_by_density_of_states_microvolt_per_K": {"300 K": [598, 400, 204, 65], "600 K": [679, 487, 291, 121], "900 K": [-224, 465, 344, 162]}, "seebeck_coefficient_by_axis_microvolt_per_K": {"a": {"300 K": [631, 433, 239, 95], "600 K": [726, 532, 337, 159], "900 K": [-173, 517, 387, 198]}, "b": {"300 K": [661, 463, 272, 117], "600 K": [760, 567, 370, 180], "900 K": [-149, 546, 415, 220]}, "c": {"300 K": [637, 438, 242, 88], "600 K": [725, 529, 333, 154], "900 K": [null, 544, 382, 192]}}, "conductivity_over_relaxation_time_1e18_per_ohm_m_s": {"300 K": [0.011, 0.11, 1.2, 13], "600 K": [0.012, 0.12, 1.2, 13], "900 K": [0.052, 0.13, 1.2, 12]}, "conductivity_over_relaxation_time_by_axis_1e18_per_ohm_m_s": {"a": {"300 K": [0.013, 0.13, 1.3, 12], "600 K": [0.013, 0.13, 1.2, 12], "900 K": [0.053, 0.13, 1.2, 11]}, "b": {"300 K": [0.014, 0.14, 1.4, 19], "600 K": [0.017, 0.17, 1.7, 20], "900 K": [0.083, 0.2, 1.9, 20]}, "c": {"300 K": [0.0073, 0.074, 0.75, 6.9], "600 K": [0.0071, 0.07, 0.7, 6.7], "900 K": [0.021, 0.068, 0.65, 6.2]}}, "undoped_seebeck_coefficient_microvolt_per_K": {"600 K": -551, "900 K": -362}, "undoped_seebeck_coefficient_with_scattering_by_density_of_states_microvolt_per_K": {"600 K": -590, "900 K": -418}, "undoped_seebeck_coefficient_by_axis_microvolt_per_K": {"a": {"600 K": -562, "900 K": -398}, "b": {"600 K": -601, "900 K": -381}, "c": {"600 K": -334, "900 K": -170}}, "undoped_conductivity_over_relaxation_time_1e18_per_ohm_m_s": {"600 K": 0.0014, "900 K": 0.06}, "undoped_conductivity_over_relaxation_time_by_axis_1e18_per_ohm_m_s": {"a": {"600 K": 0.0014, "900 K": 0.062}, "b": {"600 K": 0.0021, "900 K": 0.096}, "c": {"600 K": 0.00057, "900 K": 0.021}}, "undoped_carriers_of_each_sign_per_cm3": {"600 K": 2.6e+16, "900 K": 1.2e+18}, "fermi_level_below_the_valence_band_top_eV": {"300 K": [-0.13, -0.07, 0.0, 0.11], "600 K": [-0.31, -0.19, -0.07, 0.09], "900 K": [-0.47, -0.34, -0.16, 0.05]}, "conductivity_mass_in_electron_masses": {"300 K": [2.5, 2.5, 2.4, 2.2], "600 K": [2.3, 2.3, 2.3, 2.2], "900 K": [2.3, 2.3, 2.3, 2.3]}, "seebeck_mass_in_electron_masses": {"300 K": [3.2, 3.2, 3.2, 3.8], "600 K": [3.5, 3.5, 3.6, 3.6], "900 K": [3.5, 3.5, 3.5, 3.5]}, "highest_power_factor_over_relaxation_time_1e10_W_per_m_K2_s": {"300 K": 14, "600 K": 37, "900 K": 54}, "doping_at_that_power_factor_per_cm3": {"300 K": 1e+21, "600 K": 1e+21, "900 K": 1e+21}, "seebeck_coefficient_at_that_power_factor_microvolt_per_K": {"300 K": 105, "600 K": 169, "900 K": 209}, "gap_of_these_bands_eV": 0.99}, "ground_state": {"method": "r²SCAN+rVV10", "program": "dft", "energy_above_hull_meV_per_atom": 2, "magnetic_order": "none"}, "notes_on_the_results": {"notes": ["The undoped crystal's own electrons and holes change the coefficient by 10 μV/K or more up to 10¹⁹ per cm³ at 900 K, and the second set's often at heavier doping and lower temperature too. Those values, of which some even have their sign reversed, hang on the gap, and on giving electrons and holes the same relaxation time. r²SCAN usually makes a gap too narrow.", "The bands have a gap of 0.99 eV, against a gap of 1.00 eV without spin–orbit coupling.", "The sums count the calculated bands' states within 1.2 eV of the band edges, with BoltzTraP2's limit on the Fermi function's argument (fd._FD_XMAX) set to 60. For the second set, our script finds the mean squared velocity at each energy in bins of 0.005 meV, on up to eight randomly shifted k-meshes.", "BoltzTraP2 interpolated the bands from 1,228 k-points that symmetry leaves distinct, and misses further points near the edges by about 1 meV. The crystal's lattice planes lie up to 14.4 Å apart, so each k-point near a band edge was put on a line of 16 across the zone, at right angles to those planes. As a check, the sums were repeated with lines of half as many, and with a Fourier series that is smoother from one line to the next, each time with other random shifts. That changes the given tables of Seebeck coefficients and conductivities by 4% or less, with a coefficient's size taken as at least 86 μV/K and at most 500. Any that it changes by over 5%, or doesn't give, is null, as is an axis's coefficient wherever its conductivity is. So is any mass or power factor that rests on one, or itself changes by over 10%, or whose best doping isn't settled.", "The undoped values hang on the gap, and the coefficient above all on the assumption that electrons and holes have the same relaxation time. At 600 K they hold only for a perfect crystal, since a real one's defects can outnumber so few carriers. At 300 K so few carriers cross the gap that they aren't given.", "The highest power factor is sought among the dopings of 10¹⁷ to 10²¹ per cm³ that give the coefficient the carriers' own sign, and leave the Fermi level within 0.5 eV of the gap. At 300, 600 and 900 K it is still rising at one of those limits.", "The remaining notes are on the crystal's structure and ground state.", "Learned potentials relaxed some other structures of this formula and put them higher, and DFT didn't calculate them, so one may still be lower."]}, "run_times": {"this_property": ["r²SCAN single point, 2 runs (16 atoms): 13 s (30 k-points) and 25 s (120 k-points) on 4 vCPUs (Intel Xeon).", "r²SCAN single point with band energies (16 atoms, 30 k-points, bands at 56 k-points): 8 s on 16 vCPUs (AMD EPYC).", "r²SCAN single point with band energies, 4 runs (16 atoms, 30 k-points): from 12 s (bands at 15 k-points) to 23 s (bands at 29 k-points) on 4 vCPUs, summing to 74 s.", "r²SCAN+SOC single point with band energies, 9 runs (16 atoms, 30 k-points): from 23 s (bands at 33 k-points) to 6.5 min (bands at 204 k-points) on 16 vCPUs, summing to 23 min.", "BoltzTraP2, band interpolation and Boltzmann transport, 3 runs (16 atoms, 17 bands): from 23 s to 49 s (both of those: 1,228 irreducible k-points) on 4 vCPUs, summing to 1.7 min.", "Together these used 6.4 vCPU-hours."]}}